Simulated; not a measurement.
{"formula": "La2RuRhP2O2", "space_group": "P-4m2", "property": "electric field gradients and quadrupole couplings", "method": {"name": "r²SCAN", "program": "dft", "known_error": "In our tests on 74 crystals, 83 quadrupole couplings of various elements lay typically 10% from the measured ones, and within 25% four times in five, though small ones can be far off."}, "notes": ["The gradients are for atoms at rest. Vzz is the tensor's principal value of largest size. A coupling is the size of eQVzz/h, for the isotope's tabulated quadrupole moment Q (Stone, IAEA, INDC(NDS)-0833, 2021). A site's number counts its element's sites in the structure's order."], "caution": "Some of these results are doubtful; see the notes after them.", "structure": {"cell": {"a": 4.015, "c": 8.612}, "sites": [["La", "2g", 0, 0.5, 0.3553], ["Ru", "1a", 0, 0, 0], ["Rh", "1b", 0.5, 0.5, 0], ["P", "2g", 0, 0.5, 0.8608], ["O", "1c", 0.5, 0.5, 0.5], ["O", "1d", 0, 0, 0.5]], "relaxed_in": "r²SCAN", "starting_structure": "a calculated one from the Open Quantum Materials Database"}, "values": {"sites": {"La": {"Vzz_1e21_V_per_m2": 2.25, "asymmetry": 0.42, "Vzz_axis": "along c", "isotope": "139La", "quadrupole_coupling_size_MHz": 11.2, "highest_NQR_line_MHz": 2.35}, "Ru": {"Vzz_1e21_V_per_m2": null}, "Rh": {"Vzz_1e21_V_per_m2": 2.22, "asymmetry": 0.0}, "P": {"Vzz_1e21_V_per_m2": -3.2, "asymmetry": 0.62}, "O1": {"Vzz_1e21_V_per_m2": 1.06, "asymmetry": 0.0, "isotope": "17O", "quadrupole_coupling_size_MHz": 0.654, "highest_NQR_line_MHz": 0.196}, "O2": {"Vzz_1e21_V_per_m2": 1.04, "asymmetry": 0.0, "isotope": "17O", "quadrupole_coupling_size_MHz": 0.645, "highest_NQR_line_MHz": 0.194}}}, "ground_state": {"method": "r²SCAN", "program": "dft", "energy_above_hull_meV_per_atom": 0, "magnetic_order": "none"}, "notes_on_the_results": {"notes": ["In 10²¹ V/m², Vzz comes out as −0.05 (asymmetry 0.00) at Ru. That isn't given as a value, since it changes much with the k-points.", "At Rh, P, O1 and O2, a coarser mesh of k-points may change the gradient by up to a quarter, or by 0.04 × 10²¹ V/m² where it is small."]}, "run_times": {"this_property": ["r²SCAN single point with electric field gradients (8 atoms, 2,800 k-points): 22 s on 16 vCPUs (AMD EPYC).", "r²SCAN single point with electric field gradients (8 atoms, 1,280 k-points): 37 s on 4 vCPUs (AMD EPYC).", "Together these used 8.3 vCPU-minutes."]}}